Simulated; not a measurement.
{"formula": "CrF3·2H2O", "space_group": "P2_1/c", "property": "effective masses", "method": {"name": "r²SCAN+U+rVV10 without spin–orbit coupling or phonons, as the bare bands' conductivity masses, averaged over each edge's carriers at 300 K", "program": "The DFT code and BoltzTraP2 26.3.1"}, "notes": ["A carrier's mass is the harmonic mean over directions.", "The distance to the next band is the least at one k-point, among the states within 0.1 eV of the edge.", "The moments are held in their order, which a real crystal may have lost at 300 K. Another order, even of nearly the same energy, can halve or double a heavy mass.", "Values are capped at 50 mₑ. A heavier mass is only rough, and the interpolation's noise can make it far too light.", "These masses can depend strongly on the U, and with the same U two codes differed by a quarter in one of our tests. Real carriers in such a crystal may hop as small polarons, which are left out.", "Coordinates of k are in the reciprocal axes of the conventional cell.", "The remaining notes are on the crystal's structure and ground state.", "In our tests on five chlorides and bromides, the gap in r²SCAN with a U was up to 1.5 eV too narrow. We have tested no fluoride, whose gap may be several eV too narrow.", "r²SCAN+U+rVV10 can choose the wrong magnetic order, or give one to a crystal that really has none."], "caution": "Some of these results are doubtful; see the notes after them.", "structure": {"cell": {"a": 5.312, "b": 9.62, "c": 7.029, "beta": 108.09}, "sites": [["Cr", "2a", 0, 0, 0], ["Cr", "2d", 0.5, 0, 0.5], ["O", "4e", 0.1218, 0.1624, 0.8788], ["O", "4e", 0.2476, 0.6277, 0.0677], ["H", "4e", 0.2249, 0.1454, 0.7858], ["H", "4e", 0.2232, 0.2319, 0.9761], ["H", "4e", 0.2518, 0.6292, 0.2093], ["H", "4e", 0.2571, 0.7251, 0.0257], ["F", "4e", 0.2561, 0.6165, 0.4427], ["F", "4e", 0.2365, 0.0527, 0.2557], ["F", "4e", 0.3903, 0.1497, 0.6303]], "relaxed_in": "r²SCAN+U+rVV10 (U = 1 eV on Cr)", "starting_structure": "a guess, made by putting other elements into another crystal's structure, and relaxing or resizing it with learned potentials"}, "values": {"electron_mass_mₑ": 2.2, "electron_masses_by_direction_mₑ": {"along [101]": 0.74, "along b": "over 50", "at 17° from [10−1]": "over 50"}, "electron_density_of_states_mass_mₑ": 7.9, "effective_density_of_conduction_states_at_300_K_per_cm3": 5.5e+20, "conduction_bottom_at": "Γ", "distance_to_the_next_conduction_band_of_its_spin_eV": 0.01, "hole_mass_mₑ": 33, "hole_masses_by_direction_mₑ": {"along a": 15, "along b": "over 50", "normal to the ab plane": "over 50"}, "hole_density_of_states_mass_mₑ": 16, "effective_density_of_valence_states_at_300_K_per_cm3": 1.6e+21, "valence_top_at": "zone-boundary point k = (0.5, 0.5, 0)", "distance_to_the_next_valence_band_of_its_spin_eV": 0.0}, "ground_state": {"method": "r²SCAN+U+rVV10", "program": "dft", "energy_above_hull_meV_per_atom": 0, "magnetic_order": "antiferromagnetic"}, "notes_on_the_results": {"notes": ["Electrons, whose edge lies at Γ: 0.74 mₑ along [101], 59 along b and 95 at 17° from [10−1], with a harmonic mean of 2.16. Their density-of-states mass, with all bands and valleys, is 7.87 mₑ. At the edge's own wavevector, the next band of its spin lies 0.04 eV higher. Among the states within 0.1 eV of the edge, that vertical distance falls to about 0.01 eV.", "Holes, whose edge lies at the zone-boundary point k = (0.5, 0.5, 0): 14.9 mₑ along a, 59 along b and 140 normal to the ab plane, with a harmonic mean of 33.0. Their density-of-states mass, with all bands and valleys, is 15.7 mₑ. At the edge's own wavevector, the next band of its spin lies 0.05 eV lower. Among the states within 0.1 eV of the edge, that vertical distance falls to zero."], "on_the_method": {"known_error": "We have no test on magnets or on bands as narrow as its holes', whose masses depend strongly on the functional and the U, and whose real carriers often hop as small polarons."}}, "run_times": {"this_property": ["r²SCAN+U+rVV10 single point with band energies, 5 runs (40 atoms, 120 k-points, spin-polarised): from 42 s (bands at 74 k-points) to 2.9 min (bands at 298 k-points) on 16 vCPUs (Intel Xeon), summing to 9.2 min.", "BoltzTraP2, band interpolation and Boltzmann transport (40 atoms, 16 bands, 598 irreducible k-points): 9 s on 4 vCPUs (Intel Xeon).", "Together these used 2.5 vCPU-hours."]}}